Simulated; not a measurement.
{"formula": "CsRbK2I4", "space_group": "P2/m", "property": "electric field gradients and quadrupole couplings", "method": {"name": "r²SCAN+rVV10", "program": "dft", "known_error": "In our tests on 74 crystals, 83 quadrupole couplings of various elements lay typically 10% from the measured ones, and within 25% four times in five, though small ones can be far off."}, "notes": ["The gradients are for atoms at rest. Vzz is the tensor's principal value of largest size. A coupling is the size of eQVzz/h, for the isotope's tabulated quadrupole moment Q (Stone, IAEA, INDC(NDS)-0833, 2021). A site's number counts its element's sites in the structure's order.", "Spin–orbit coupling is left out, which can move the gradients at and beside I. In our tests it moved some heavy elements' by next to nothing, and Bi's in Bi₂Se₃ by over half.", "The remaining notes are on the crystal's structure and ground state.", "The gap of a halide in r²SCAN+rVV10 is typically 25 to 35% too narrow, by our tests.", "With spin–orbit coupling a gap in r²SCAN+rVV10 is usually too narrow, so it needn't be nearer the real one than the gap without."], "structure": {"cell": {"a": 8.859, "b": 5.104, "c": 8.927, "beta": 109.24}, "sites": [["Cs", "1a", 0, 0, 0], ["Rb", "1e", 0.5, 0.5, 0], ["K", "1f", 0, 0.5, 0.5], ["K", "1g", 0.5, 0, 0.5], ["I", "2m", 0.2511, 0, 0.7334], ["I", "2n", 0.264, 0.5, 0.2721]], "relaxed_in": "r²SCAN+rVV10", "starting_structure": "a calculated one from the Alexandria database"}, "values": {"sites": {"Cs": {"Vzz_1e21_V_per_m2": -1.95, "asymmetry": 0.59, "isotope": "133Cs", "quadrupole_coupling_size_MHz": 0.162, "highest_NQR_line_MHz": 0.033}, "Rb": {"Vzz_1e21_V_per_m2": -1.09, "asymmetry": 0.42, "isotope": "87Rb", "quadrupole_coupling_size_MHz": 3.52, "highest_NQR_line_MHz": 1.81}, "K1": {"Vzz_1e21_V_per_m2": 0.33, "asymmetry": 0.61, "isotope": "39K", "quadrupole_coupling_size_MHz": 0.486, "highest_NQR_line_MHz": 0.257}, "K2": {"Vzz_1e21_V_per_m2": 0.27, "asymmetry": 0.67, "isotope": "39K", "quadrupole_coupling_size_MHz": 0.398, "highest_NQR_line_MHz": 0.213}, "I1": {"Vzz_1e21_V_per_m2": -2.28, "asymmetry": 0.19, "Vzz_axis": "along its bonds to Cs and K", "isotope": "127I", "quadrupole_coupling_size_MHz": 37.9, "highest_NQR_line_MHz": 11.3}, "I2": {"Vzz_1e21_V_per_m2": 2.29, "asymmetry": 0.22, "Vzz_axis": "along its bonds to K and Rb", "isotope": "127I", "quadrupole_coupling_size_MHz": 38.1, "highest_NQR_line_MHz": 11.3}}}, "ground_state": {"method": "r²SCAN+rVV10", "program": "dft", "energy_above_hull_meV_per_atom": 17, "magnetic_order": "none"}, "notes_on_the_results": {"notes": ["By Löwdin's projections, I1's p orbital along the axis of Vzz holds 1.87 electrons, and the two across it 1.90 each on average; I2's p orbital along the axis of Vzz holds 1.89 electrons, and the two across it 1.86 each on average. These counts move charge from anions to cations, so they compare only between sites with like neighbours, and to about 0.03 electron. In our tests an imbalance of under 0.2 electron followed the gradient poorly."]}, "run_times": {"this_property": ["r²SCAN+rVV10 single point with electric field gradients (8 atoms, 120 k-points): 33 s on 4 vCPUs (Intel Xeon).", "r²SCAN+rVV10 single point (8 atoms, 120 k-points): 41 s on 4 vCPUs (Intel Xeon).", "Together these used 4.9 vCPU-minutes."]}}